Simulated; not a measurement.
{"formula": "Nb2O5", "space_group": "C2/c", "property": "point defect", "of": {"defect": "P on Nb's site"}, "method": {"name": "r²SCAN supercell at one k-point, searched from several starting structures in PBEsol, relaxed in VASP, given its energies by single points in our DFT code, corrected for its size, and set against HSE06's band edges, with VASP's changes of energy in a larger supercell of 168 atoms", "program": "VASP 6.6.1 for the supercells' structures, with our DFT code for their energies, our DFT code for the band edges and the permittivity, and pydefect 0.10.1 for the correction", "known_error": "This sort of defect wasn't checked systematically, but donors' levels deeper than 0.1 eV were 0.4 eV from measured ones on average, and anion vacancies' 0.6 eV; formation energies were 0.5 eV off for Schottky and Frenkel pairs, nearly all in halides, and a like calculation of neutral oxygen vacancies was 0.8 eV off; those tests had no larger supercell. All those tests but the oxygen vacancies' had VASP's energies for the supercells, and not our DFT code's. The cells weren't relaxed again in our DFT code, which would usually change the energies only slightly."}, "notes": ["Charges from +4 to −2 were calculated, in a supercell of 70 atoms whose images lie 9.7 Å apart. There, at one mean-value k-point, away from Γ, VASP relaxed 77 defect structures with PBEsol, and then, with r²SCAN, the best at each charge that the defect held. A relaxation stops, often at its first step in the second functional, once it is predicted to gain under 4 meV more in the first or 8 meV in the second, and that gain is counted. One that runs out of steps may have up to 50 meV left. The size correction (after Kumagai and Oba) uses a static permittivity of 17 to 58 by axis.", "The remaining notes are on the crystal's structure and ground state.", "In a wide-gap oxide of Ti, V, Nb, Ta, Mo or W, the gap in r²SCAN is typically 0 to 15% below the measured edge of absorption, by our tests."], "caution": "Some of these results are doubtful; see the notes after them.", "structure": {"cell": {"a": 12.795, "b": 4.893, "c": 5.579, "beta": 104.56}, "sites": [["Nb", "8f", 0.1403, 0.2423, 0.251], ["O", "4e", 0, 0.1058, 0.25], ["O", "8f", 0.1099, 0.4453, 0.9733], ["O", "8f", 0.2055, 0.07, 0.6281]], "relaxed_in": "r²SCAN", "starting_structure": "a measured one from the Crystallography Open Database"}, "values": {"host_band_gap_eV": 4.07, "stable_charges": [4, 2, 0, -2], "transition_levels": [{"charges": "+4/+2", "above_valence_band_eV": 1.21, "below_conduction_band_eV": 2.86}, {"charges": "+2/0", "above_valence_band_eV": 1.48, "below_conduction_band_eV": 2.59}, {"charges": "0/-2", "above_valence_band_eV": 3.83, "below_conduction_band_eV": 0.24}], "formation_energy_with_fermi_level_at_valence_band_top_eV": {"+4": -2.41, "+3": -0.64, "+2": 0.01, "0": 2.96, "-1": 7.1, "-2": 10.63}, "formation_energy_with_fermi_level_in_mid_gap_eV": 2.96, "growth_for_these_energies": {"favours_the_defect": "most", "chemical_potentials_from_elements_at_0_K_eV": {"P": -1.02, "Nb": -2.12}, "in_equilibrium_with": ["solid Nb₉O₂₁(PO₄) from the Materials Project"]}}, "ground_state": {"method": "r²SCAN", "program": "our DFT code", "energy_above_hull_meV_per_atom": 0, "magnetic_order": "none"}, "notes_on_the_results": {"notes": ["Aligned by the mean electrostatic potential, HSE06's valence-band top lies 0.70 eV below r²SCAN's, and its conduction-band bottom 0.35 eV above r²SCAN's, whose gap is 3.02 eV with the supercell's settings. Unless it is said below, a deep level stays put while those edges move, so its depth changes by that edge's shift.", "The formation energies and levels are from single points in our DFT code with r²SCAN, at the same k-point, on the structures that VASP relaxed: the perfect cell's and the defect's at charges of +4, +3, +2, +1, 0, −1 and −2, and also as the trapped hole distorts it. The elements' energies are our DFT code's too, as the chemical potentials are. The structures, the spins, the orbitals that decide which states count, the changes in the larger supercell and the relaxation that follows a capture are VASP's. So are r²SCAN's own gap and band edges above, and the energy by which the perfect crystal traps a carrier, which therefore compares only roughly with the energies here.", "With r²SCAN, VASP also relaxed the states that are stable or nearly so in a larger supercell, of 168 atoms whose images lie 12.8 Å apart, and corrected them likewise. That changed their energies by +0.52 eV at +4, +0.39 eV at +3, +0.25 eV at +2, −0.03 eV at +1, +0.05 eV at +1 with the hole trapped, +0.01 eV at 0, +0.02 eV at −1 and +0.09 eV at −2. The results include those changes, while the structures, the relaxation that follows a capture and any other state's energy are the first cell's. Counting from the valence-band top, the first cell alone gave (+4/+2) at 1.35 eV; (+2/0) at 1.60 eV; (0/−2) at 3.79 eV. A still larger cell might move (+4/+2) and (+2/0) by up to as much again, either way.", "The level (+4/+2) takes more than one electron at once (negative U), and there the charge +3 lies 0.56 eV higher. The level (+2/0) takes more than one electron at once (negative U), and there the charge +1 lies 0.29 eV higher with its hole self-trapped (and its self-interaction taken out). The level (0/−2) takes more than one electron at once (negative U), and there the charge −1 lies 0.30 eV higher.", "At a charge of 0, it has 4 O at 1.52 to 1.63 Å, where Nb had 5 O at 1.80 to 2.13 Å (of which 1 O is now 2.75 Å away), and lies 0.4 Å off the site. At a charge of +2, it has 4 O at 1.50 to 1.64 Å, where Nb had 5 O at 1.80 to 2.13 Å (of which 1 O is now 2.50 Å away), and lies 0.6 Å off the site, and one O atom has moved 1.2 Å towards the defect's site, and two O have formed a bond of 1.47 Å. At a charge of −2, it has 3 O at 1.59 to 1.69 Å, where Nb had 5 O at 1.80 to 2.13 Å (of which 2 O are now 2.50 to 2.58 Å away), and lies 0.4 Å off the site. At a charge of +4, it has 4 O at 1.52 to 1.64 Å, where Nb had 5 O at 1.80 to 2.13 Å (of which 2 O are now 2.49 to 2.87 Å away), and lies 0.8 Å off the site, and 2 O atoms have moved 1.2 to 1.4 Å off their sites, and two O have formed a bond of 1.43 Å.", "The following capture's numbers are only for information, and aren't settled, since one of its two states is never stable. At a charge of +1 the defect can capture an electron from the conduction-band bottom, which frees 2.88 eV. The atoms then move, by 3.5 amu^½ Å in mass-weighted distance, and give 1.16 eV to phonons, so the emission peaks at 1.72 eV. Of that relaxation, 0.30 eV is the correction for the cell's size, mostly for the ions' polarisation beyond it. The motion and its forces are only those within the cell. By the forces that set off that motion, the phonons' mean energy is 70 meV, and so the Huang–Rhys factor is 17. That makes the band 0.67 eV wide at half its height in the cold, and 0.72 eV at 300 K. The two states' parabolas cross 0.64 eV up, which is the classical barrier to capture without light. Any error in HSE06's gap passes into these energies. This capture is at the level (+1/0), 1.19 eV above the valence-band top and 2.88 eV below the conduction-band bottom. That isn't among the levels above, since the state at a charge of +1 misses being stable by 0.29 eV where it comes nearest. In that state the hole traps itself. 63% of its orbital is on one O, with 22% on another O nearby. The first O's bond to P, of 1.54 Å, lengthens by 0.03 Å, and its 2 bonds to Nb, of 2.66 Å, lengthen by between 0.26 and 0.29 Å. The O moves 0.21 Å relative to those neighbours.", "That near the conduction-band bottom, and at so high a charge, (0/−2) may not lie in the gap at all, given the error of the correction for the cell's size.", "With the Fermi level at the valence-band top, the formation energy is 1.77 eV at a charge of +1. By these runs that charge is never stable.", "O₂ is taken as no richer than at 1000 K and 1 bar, and all else is at 0 K. With the Fermi level less than 0.60 eV above the valence-band top its energy is below zero, so it would form until it had pushed the Fermi level back.", "The level (0/−2) lies inside r²SCAN's own conduction band, and would leave the gap if it moved with that edge to HSE06's. By this method, but for the move of the valence-band top to HSE06's, the last hole at a charge of +4 is bound hardly more deeply, if at all, than one that traps itself in the perfect crystal, which gains 0.43 eV with its self-interaction avoided. So it may belong or pass to the host, and that charge may not be stable. An electron that might trap itself beside it wasn't sought. This P has no valence electron left to give once the defect's charge is 0, so at +2 and +4 the further holes are on the host's atoms. Only the nearest neighbours are listed, so longer bonds may be left out. In such a compound of Nb, HSE06's gap may be too wide as well as too narrow, and the levels' depths err with it. The edges' error also passes into the formation energies of charged states, and of those with a shallow or localised carrier.", "The functionals r²SCAN, HSE06 and DD-RSH-CAM agree that this defect can turn positive (a donor level) or negative (an acceptor level), and that it is stable at a charge of +4, +2, 0 and −2. A level counts here however deep it is, and needn't dope the crystal. Of the levels that can be compared, (+4/+2) differs most: r²SCAN, HSE06 and DD-RSH-CAM put it 30%, 33% and 41% of the way up their gaps, and differ by 11% of the gap. These results aren't independent: each hybrid starts from r²SCAN's structures and spins and tries no other charge, and r²SCAN takes HSE06's band edges. The programs differ too, since r²SCAN's energies are our DFT code's and a hybrid's are VASP's, which can account for part of any disagreement. In r²SCAN, the two programs put this defect's levels up to 0.09 eV apart, or 2.2% of the gap."]}, "run_times": {"this_property": ["Our DFT code, r²SCAN single point, 10 runs: from 4 s (14 atoms, 60 k-points) to 78 s (70 atoms, 1 k-point, spin-polarised, charged cell) on 4 vCPUs, summing to 6.5 min.", "Our DFT code, HSE06 single point with band energies (14 atoms, 36 k-points, bands at 7 k-points): 54 s on 16 vCPUs (AMD EPYC).", "Our DFT code, r²SCAN single point with band energies, 2 runs (14 atoms, 120 k-points): 5 s (bands at 4 k-points) and 21 s (bands at 15 k-points) on 4 vCPUs.", "Our DFT code, r²SCAN DFPT Γ-point phonons, permittivity and Born charges with their ground state (14 atoms, 60 k-points, further k-points of its own for the field's response): 16 s on 16 vCPUs (AMD EPYC).", "pydefect, finite-size charge corrections, 104 runs: 1 to 8 s each on 4 vCPUs, summing to 4.8 min.", "Its runs, timed or not, include those on the perfect crystal, and any on an element, but not those behind its hull of competing phases."]}}